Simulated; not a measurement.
{"material": "amorphous SiO₂/largely crystalline HfO₂ with an oxide layer of In, at 10.9×10¹⁴ cations/cm²", "family": "thinner and thicker dipole layers between amorphous silica and largely crystalline hafnia", "design": {"dopant": "In", "codopant": null, "share": 50, "cations": 12}, "added_cations_1e14_per_cm2": {"In": 10.88}, "method": "Learned potentials made this structure. NEP89 quenched the two films, and PET-MAD relaxed them, and then, with every mass set to 25 u, melted the middle of the stack at 5000 K, held it at 3200 K for 4.5 ps, cooled it to 1400 K in 9 ps and then to 100 K, and relaxed it. r²SCAN at 500 eV (PAW, Γ point, dipole correction) then relaxed it for up to 12 steps, towards 0.12 eV/Å. Atoms tagged 0 stayed where the potentials put them, and those tagged 2 moved as one body. The undoped stacks' and crystalline oxides' values were calculated beforehand in the DFT code, with the same PAW files. A threshold shift is the vacuum step of a blank, which is the same stack with a layer of HfO₂, less this stack's. The blank's layer has as many cations as this one. What HSE06 adds to the blank is taken from a blank with eight. No cell was tested for whether bonds still join the silica to the hafnia.", "check_against_measurements": "At this dose the method failed its check. With La, Al and Y, mean shifts from the blank were 0.37 V off, where predicting no shift gives 0.29, though the three came out in the measured order. From the stack with no layer, which wasn't the check's zero, they were 0.20 V off. The measured values were interpolated or scaled from other doses, and the other elements and quantities are unchecked at this one. No measured shift was compared for In.", "limits": "There is no silicon channel, gate metal or fixed charge, and the layer was put at the interface by hand. The potentials have no explicit long-range electrostatics. PET-MAD's energies favour large dipoles more than r²SCAN's do, so it probably exaggerates differences between layers. The slab's free faces can set its gap. The melt's height is fixed by an assumed volume for each oxide, which the added thickness mostly repeats.", "note": "This is one small glass. Its step scatters from glass to glass by 0.6 to 1.2 V, depending on the layer, so only the mean of many is a prediction. A state's shares are as the DFT code divides it among the atoms, and another division would give other shares.", "zero_of_the_shifts": "The blank only adds HfO₂ to HfO₂, which should shift nothing, yet its vacuum step lies 0.41 ± 0.05 V from that of the stack with no layer, for an unknown cause. So the zero of these shifts is unsure by about that much, and those from the blank were mostly more negative than the measured ones. This layer's mean shift is negative from the blank and positive from the stack with no layer, so the calculation doesn't show which way it moves a threshold.", "threshold_shift_of_all_cells_V": {"mean": -0.212, "standard_error": 0.07, "cells": 126, "mean_from_the_stack_with_no_layer": 0.197}, "r2SCAN": {"vacuum_step_hafnia_less_silica_eV": -0.756, "slab_gap_eV": 2.32, "highest_filled_state_shares": {"Si": 0.03, "O": 0.94, "Hf": 0.0, "In": 0.03}, "lowest_empty_state_shares": {"Si": 0.03, "O": 0.57, "Hf": 0.03, "In": 0.38}, "threshold_shift_V": -1.041, "largest_force_left_eV_per_angstrom": 0.173, "dopants": {"In": {"effective_coordination_number": 4.77, "oxygen_bond_angstrom": 2.152, "share_of_its_oxygens_on_Si": 0.4, "share_of_its_oxygens_on_Hf": 0.49}}, "Si_O_Si_bridges": 42, "oxygens_on_one_Si": 12, "O_O_bonds": 0}, "structure_from_the_learned_potentials": {"cell_angstrom": [10.5, 10.5, 31.0], "elements": "Si O Si O O O O Si Si Si O Si Si O O O O O Si O O O Si Si O O Si O O Si Si O Si O O O O O Si O O Si O O O O O Si Si O O O O Si Si O O O O O O Si Si O O O O Si O Si O O O Hf Hf O Hf Hf O Hf Hf O O O O O O O O O Hf Hf Hf O O O O O O O Hf Hf Hf Hf O O O O Hf O O O Hf O O Hf O O O O O Hf O O O O O Hf O O O O Hf O Hf Hf Hf Hf O O O O O Hf In In O In In In In O O In O O In In O In In O O O O O O O O O In O O O", "tags": "111110010000110110011101010101100001001110000101001011000001110010111011222111211211211111222111121211121212111112122212112122121112111112111221111111111111111111111111111111", "positions_angstrom": [[6.426, 6.93, 9.942], [0.987, 9.33, 12.07], [1.859, 4.472, 10.877], [3.233, 0.976, 12.265], [7.344, 0.384, 10.249], [4.228, 0.771, 6.3], [3.615, 0.023, 8.655], [10.109, 6.203, 10.428], [8.544, 1.323, 6.416], [1.654, 8.799, 6.92], [7.317, 7.693, 6.398], [6.32, 3.353, 6.452], [7.749, 4.545, 11.189], [7.171, 3.282, 10.382], [10.498, 6.438, 8.842], [6.799, 5.895, 11.146], [9.17, 4.874, 10.478], [3.289, 8.769, 6.751], [4.272, 9.977, 7.27], [6.836, 8.378, 10.456], [10.33, 1.2, 12.298], [10.003, 0.106, 14.736], [1.027, 1.058, 6.132], [5.836, 3.024, 9.49], [3.034, 5.487, 8.317], [4.832, 2.057, 10.299], [7.544, 6.204, 7.04], [9.54, 7.226, 11.557], [8.376, 9.32, 8.28], [4.725, 1.293, 11.773], [3.343, 3.328, 15.477], [3.107, 3.1, 7.426], [0.102, 6.146, 7.262], [7.594, 2.522, 5.868], [7.888, 10.376, 6.0], [7.82, 4.358, 12.804], [9.104, 5.886, 6.733], [1.35, 9.315, 8.462], [1.131, 3.986, 13.672], [9.789, 10.333, 10.139], [1.065, 5.874, 11.102], [2.081, 4.222, 7.962], [1.308, 1.248, 7.737], [0.946, 4.78, 6.954], [2.177, 1.953, 5.353], [1.461, 3.576, 12.151], [8.712, 1.345, 8.061], [6.801, 9.752, 11.322], [7.343, 9.203, 7.0], [6.665, 4.953, 6.46], [5.273, 10.224, 11.569], [1.139, 9.95, 5.873], [7.587, 9.531, 12.718], [4.079, 5.523, 9.548], [8.544, 0.18, 9.184], [5.803, 9.532, 7.392], [6.145, 2.661, 7.931], [0.892, 7.412, 6.612], [7.179, 6.339, 8.619], [4.932, 3.837, 15.546], [1.497, 3.783, 9.446], [9.845, 1.441, 13.811], [2.012, 0.276, 8.848], [4.918, 3.121, 5.615], [3.394, 4.969, 10.913], [10.025, 1.533, 5.771], [1.618, 0.732, 10.321], [0.417, 0.121, 11.24], [5.238, 4.491, 9.237], [3.613, 2.255, 6.126], [4.802, 6.958, 9.726], [5.643, 2.107, 12.791], [2.155, 9.683, 23.798], [9.161, 8.011, 24.928], [0.422, 5.575, 23.32], [2.171, 1.77, 20.744], [9.165, 2.69, 22.73], [2.273, 2.656, 18.766], [9.171, 4.585, 23.825], [9.224, 2.527, 18.802], [5.634, 8.041, 21.254], [7.412, 6.766, 25.056], [7.446, 6.348, 21.324], [5.698, 1.691, 20.879], [5.66, 1.619, 24.502], [2.488, 4.32, 14.485], [9.21, 1.845, 20.75], [9.536, 2.372, 16.779], [6.157, 0.901, 15.786], [5.719, 4.847, 18.442], [3.902, 0.284, 24.335], [7.404, 0.283, 24.346], [5.659, 8.02, 24.921], [9.207, 9.826, 20.167], [3.926, 3.674, 22.31], [2.135, 9.703, 19.892], [2.212, 7.11, 19.12], [3.914, 9.206, 25.638], [7.653, 1.113, 18.68], [9.162, 1.615, 24.518], [0.456, 0.291, 20.618], [7.348, 5.9, 19.296], [4.035, 0.511, 20.493], [3.922, 5.578, 23.318], [3.845, 6.405, 21.263], [2.161, 1.619, 24.5], [0.463, 6.35, 21.242], [2.15, 7.112, 23.121], [9.136, 7.629, 16.787], [3.859, 1.136, 22.532], [7.516, 1.14, 22.555], [3.922, 9.058, 21.476], [2.182, 2.672, 22.699], [5.672, 4.592, 23.815], [8.4, 4.279, 19.113], [0.401, 0.281, 24.345], [5.652, 7.112, 23.116], [3.912, 6.764, 25.059], [7.841, 9.272, 16.51], [0.407, 9.201, 25.646], [7.596, 4.461, 15.444], [7.44, 0.418, 20.617], [7.401, 9.204, 25.647], [0.471, 1.153, 18.696], [2.171, 4.589, 23.817], [0.412, 6.76, 25.065], [7.417, 3.672, 22.286], [7.427, 5.576, 23.318], [0.42, 3.663, 22.302], [7.431, 6.558, 17.315], [5.634, 7.145, 19.499], [5.661, 9.684, 23.786], [4.002, 5.894, 19.077], [0.489, 8.916, 21.633], [5.924, 5.396, 16.488], [9.184, 8.003, 21.193], [5.659, 2.671, 22.704], [2.158, 8.015, 24.927], [3.357, 1.906, 14.79], [4.105, 6.316, 16.946], [0.409, 1.097, 22.519], [9.165, 7.108, 23.12], [9.155, 9.679, 23.801], [2.2, 7.887, 21.162], [2.94, 9.576, 12.886], [0.101, 0.403, 16.711], [4.462, 9.41, 14.289], [4.053, 7.659, 15.288], [9.69, 4.235, 15.873], [6.328, 10.227, 17.685], [2.3, 8.984, 17.925], [2.606, 3.316, 16.905], [7.384, 8.992, 21.594], [0.362, 7.373, 13.201], [0.099, 5.212, 13.982], [5.9, 6.63, 14.804], [7.572, 10.213, 14.635], [4.036, 0.338, 15.805], [9.108, 7.125, 19.306], [0.295, 5.701, 19.184], [7.692, 6.144, 13.825], [0.25, 2.739, 14.352], [3.756, 1.227, 18.661], [0.127, 8.82, 17.355], [10.226, 5.863, 17.057], [5.773, 9.87, 19.773], [3.092, 4.27, 19.527], [0.471, 3.695, 18.997], [2.088, 10.398, 16.46], [9.141, 7.392, 14.708], [6.532, 2.808, 14.435], [2.287, 7.793, 13.94], [8.265, 1.718, 13.992], [4.433, 9.154, 17.108]]}, "structure_after_r2SCAN": {"cell_angstrom": [10.5, 10.5, 31.0], "elements": "Si O Si O O O O Si Si Si O Si Si O O O O O Si O O O Si Si O O Si O O Si Si O Si O O O O O Si O O Si O O O O O Si Si O O O O Si Si O O O O O O Si Si O O O O Si O Si O O O Hf Hf O Hf Hf O Hf Hf O O O O O O O O O Hf Hf Hf O O O O O O O Hf Hf Hf Hf O O O O Hf O O O Hf O O Hf O O O O O Hf O O O O O Hf O O O O Hf O Hf Hf Hf Hf O O O O O Hf In In O In In In In O O In O O In In O In In O O O O O O O O O In O O O", "tags": "111110010000110110011101010101100001001110000101001011000001110010111011222111211211211111222111121211121212111112122212112122121112111112111221111111111111111111111111111111", "positions_angstrom": [[6.391, 6.983, 9.865], [1.006, 9.376, 12.087], [1.863, 4.546, 10.812], [3.243, 1.118, 12.231], [7.376, 0.428, 10.271], [4.228, 0.771, 6.3], [3.615, 0.023, 8.655], [10.09, 6.235, 10.418], [8.544, 1.323, 6.416], [1.654, 8.799, 6.92], [7.317, 7.693, 6.398], [6.32, 3.353, 6.452], [7.744, 4.627, 11.215], [7.143, 3.37, 10.414], [10.498, 6.438, 8.842], [6.816, 6.035, 11.129], [9.156, 4.914, 10.47], [3.289, 8.769, 6.751], [4.272, 9.977, 7.27], [6.806, 8.44, 10.32], [10.366, 1.283, 12.126], [10.096, 0.23, 14.555], [1.027, 1.058, 6.132], [5.84, 3.072, 9.482], [3.034, 5.487, 8.317], [4.818, 2.124, 10.272], [7.544, 6.204, 7.04], [9.495, 7.26, 11.552], [8.376, 9.32, 8.28], [4.746, 1.327, 11.734], [3.596, 3.606, 15.179], [3.107, 3.1, 7.426], [0.102, 6.146, 7.262], [7.594, 2.522, 5.868], [7.888, 10.376, 6.0], [7.82, 4.628, 12.818], [9.104, 5.886, 6.733], [1.35, 9.315, 8.462], [1.248, 4.047, 13.52], [9.804, 10.282, 10.1], [1.063, 5.954, 11.08], [2.081, 4.222, 7.962], [1.308, 1.248, 7.737], [0.946, 4.78, 6.954], [2.177, 1.953, 5.353], [1.47, 3.584, 12.003], [8.712, 1.345, 8.061], [6.726, 9.768, 11.232], [7.343, 9.203, 7.0], [6.665, 4.953, 6.46], [5.218, 10.25, 11.437], [1.139, 9.95, 5.873], [7.468, 9.327, 12.641], [4.088, 5.556, 9.518], [8.544, 0.18, 9.184], [5.803, 9.532, 7.392], [6.145, 2.661, 7.931], [0.892, 7.412, 6.612], [7.179, 6.339, 8.619], [5.138, 4.178, 15.109], [1.467, 3.822, 9.417], [9.955, 1.563, 13.644], [2.012, 0.276, 8.848], [4.918, 3.121, 5.615], [3.397, 5.038, 10.882], [10.025, 1.533, 5.771], [1.642, 0.736, 10.307], [0.436, 0.113, 11.19], [5.267, 4.549, 9.215], [3.613, 2.255, 6.126], [4.784, 7.005, 9.65], [5.819, 1.989, 12.713], [2.587, 9.926, 23.432], [9.593, 8.255, 24.562], [0.854, 5.818, 22.954], [2.61, 2.007, 20.39], [9.6, 2.946, 22.388], [2.627, 2.948, 18.459], [9.602, 4.829, 23.46], [9.593, 2.758, 18.496], [6.022, 8.288, 20.901], [7.844, 7.01, 24.69], [7.858, 6.586, 20.972], [6.101, 1.937, 20.5], [6.091, 1.863, 24.137], [2.646, 4.477, 14.175], [9.629, 2.064, 20.428], [9.904, 2.573, 16.514], [6.393, 1.12, 15.682], [6.076, 5.068, 18.124], [4.334, 0.527, 23.969], [7.835, 0.527, 23.981], [6.09, 8.263, 24.556], [9.622, 10.059, 19.838], [4.361, 3.926, 21.948], [2.532, 9.94, 19.532], [2.56, 7.33, 18.78], [4.345, 9.449, 25.272], [8.06, 1.318, 18.376], [9.594, 1.859, 24.153], [0.866, 0.526, 20.286], [7.707, 6.109, 18.96], [4.424, 0.761, 20.124], [4.354, 5.822, 22.953], [4.267, 6.672, 20.904], [2.592, 1.863, 24.135], [0.856, 6.607, 20.884], [2.582, 7.356, 22.756], [9.429, 7.866, 16.501], [4.289, 1.384, 22.165], [7.921, 1.411, 22.204], [4.314, 9.324, 21.131], [2.616, 2.925, 22.351], [6.104, 4.835, 23.45], [8.776, 4.506, 18.737], [0.832, 0.525, 23.98], [6.084, 7.355, 22.75], [4.343, 7.008, 24.693], [8.047, 9.421, 16.25], [0.839, 9.445, 25.281], [7.762, 4.342, 15.501], [7.862, 0.649, 20.305], [7.833, 9.448, 25.281], [0.886, 1.397, 18.374], [2.603, 4.833, 23.451], [0.844, 7.004, 24.699], [7.852, 3.924, 21.918], [7.858, 5.819, 22.952], [0.853, 3.914, 21.942], [7.788, 6.739, 16.986], [6.031, 7.399, 19.142], [6.092, 9.928, 23.42], [4.393, 6.128, 18.735], [0.902, 9.162, 21.294], [6.296, 5.597, 16.145], [9.587, 8.235, 20.836], [6.094, 2.915, 22.34], [2.589, 8.258, 24.561], [3.603, 2.12, 14.646], [4.439, 6.505, 16.652], [0.852, 1.357, 22.164], [9.596, 7.352, 22.754], [9.587, 9.922, 23.435], [2.6, 8.133, 20.812], [2.862, 9.865, 13.156], [0.4, 0.62, 16.437], [4.69, 9.715, 14.182], [4.434, 7.93, 15.128], [9.811, 4.496, 15.682], [6.662, 10.439, 17.461], [2.55, 9.167, 17.577], [2.93, 3.679, 16.636], [7.788, 9.229, 21.251], [0.606, 7.418, 13.187], [0.236, 5.291, 13.804], [6.257, 6.914, 14.498], [7.625, 10.415, 14.443], [4.3, 0.654, 15.805], [9.457, 7.364, 18.949], [0.686, 5.972, 18.815], [7.808, 7.02, 13.09], [0.415, 2.792, 14.174], [4.101, 1.443, 18.224], [0.399, 9.068, 17.123], [10.559, 6.124, 16.724], [6.159, 10.101, 19.477], [3.474, 4.519, 19.244], [0.836, 3.95, 18.709], [2.309, 10.456, 15.935], [9.389, 7.628, 14.443], [6.741, 3.093, 14.127], [2.5, 7.931, 13.919], [8.368, 1.825, 13.729], [4.67, 9.337, 16.943]]}, "run_times": ["melt and quench of 2 cells with the learned potential PET-MAD, 64 runs (174 atoms): 3,226 to 5,689 s each on 4 vCPUs (AMD EPYC, Intel Xeon).", "r²SCAN relaxation, 127 runs (174 atoms): 132 to 1,174 s each on 16 vCPUs (AMD EPYC, Intel Xeon).", "HSE06 single point, 4 runs (174 atoms): 539 to 1,012 s each on 16 vCPUs (AMD EPYC, Intel Xeon)."]}